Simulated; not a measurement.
{"formula": "Ta4Pd3Se16", "space_group": "C2/m", "property": "electric field gradients and quadrupole couplings", "method": {"name": "r²SCAN+rVV10", "program": "dft", "known_error": "In our tests on 74 crystals, 83 quadrupole couplings of various elements lay typically 10% from the measured ones, and within 25% four times in five, though small ones can be far off."}, "notes": ["The gradients are for atoms at rest. Vzz is the tensor's principal value of largest size. A coupling is the size of eQVzz/h, for the isotope's tabulated quadrupole moment Q (Stone, IAEA, INDC(NDS)-0833, 2021). A site's number counts its element's sites in the structure's order.", "Spin–orbit coupling is left out, which can move the gradients at and beside Ta. In our tests it moved some heavy elements' by next to nothing, and Bi's in Bi₂Se₃ by over half."], "caution": "Some of these results are doubtful; see the notes after them.", "structure": {"cell": {"a": 20.111, "b": 3.552, "c": 16.438, "beta": 119.74}, "sites": [["Pd", "2a", 0, 0, 0], ["Pd", "4i", 0.1666, 0, 0.7021], ["Ta", "4i", 0.2856, 0, 0.4149], ["Ta", "4i", 0.4181, 0, 0.1475], ["Se", "4i", 0.0165, 0, 0.2636], ["Se", "4i", 0.1204, 0, 0.9875], ["Se", "4i", 0.1077, 0, 0.5239], ["Se", "4i", 0.1863, 0, 0.8689], ["Se", "4i", 0.2267, 0, 0.2448], ["Se", "4i", 0.3131, 0, 0.5965], ["Se", "4i", 0.4295, 0, 0.3164], ["Se", "4i", 0.4575, 0, 0.8772]], "relaxed_in": "r²SCAN+rVV10", "starting_structure": "a guess, made by putting other elements into another crystal's structure, and relaxing or resizing it with learned potentials"}, "values": {"sites": {"Pd1": {"Vzz_1e21_V_per_m2": null}, "Pd2": {"Vzz_1e21_V_per_m2": null}, "Ta1": {"Vzz_1e21_V_per_m2": -17.4, "asymmetry": 0.03, "Vzz_axis": "at 39° to its shortest bond (to Se)", "isotope": "181Ta", "quadrupole_coupling_size_MHz": 1331, "highest_NQR_line_MHz": 285}, "Ta2": {"Vzz_1e21_V_per_m2": -11.0, "asymmetry": 0.44, "Vzz_axis": "at 53° to its shortest bond (to Se)", "isotope": "181Ta", "quadrupole_coupling_size_MHz": 846, "highest_NQR_line_MHz": 178}, "Se1": {"Vzz_1e21_V_per_m2": 11.3, "asymmetry": 1.0}, "Se2": {"Vzz_1e21_V_per_m2": 20.8, "asymmetry": 0.04}, "Se3": {"Vzz_1e21_V_per_m2": 19.1, "asymmetry": 0.23}, "Se4": {"Vzz_1e21_V_per_m2": 24.6, "asymmetry": 0.13}, "Se5": {"Vzz_1e21_V_per_m2": -22.1, "asymmetry": 0.11}, "Se6": {"Vzz_1e21_V_per_m2": -4.6, "asymmetry": 0.12}, "Se7": {"Vzz_1e21_V_per_m2": -29.9, "asymmetry": 0.34}, "Se8": {"Vzz_1e21_V_per_m2": -14.1, "asymmetry": 0.53}}}, "ground_state": {"method": "r²SCAN+rVV10", "program": "dft", "energy_above_hull_meV_per_atom": 10, "magnetic_order": "none"}, "notes_on_the_results": {"notes": ["In 10²¹ V/m², Vzz comes out as +3.96 (asymmetry 0.66) at Pd1 and +2.06 (asymmetry 0.26) at Pd2. That isn't given as a value, since it's what is left of large parts that cancel, on which our codes have disagreed.", "By Löwdin's projections, Ta1's d orbitals hold 3.74 electrons, and dxy + dx²−y² − (dxz + dyz)/2 − dz² is −0.12, with z along the axis of Vzz; Ta2's d orbitals hold 3.75 electrons, and dxy + dx²−y² − (dxz + dyz)/2 − dz² is −0.17, with z along the axis of Vzz. These counts move charge from anions to cations, so they compare only between sites with like neighbours, and to about 0.03 electron. A positive imbalance makes Vzz more positive, but uneven p orbitals, which aren't counted, often outweigh it.", "At Se1, Se2, Se3, Se4, Se5, Se6, Se7 and Se8, a coarser mesh of k-points may change the gradient by up to a quarter, or by 0.04 × 10²¹ V/m² where it is small.", "Where the asymmetry is near 1, Vzz's sign and axis say little."]}, "run_times": {"this_property": ["r²SCAN+rVV10 single point with electric field gradients, 2 runs (23 atoms): 22 s (225 k-points) and 95 s (432 k-points) on 16 vCPUs.", "r²SCAN+rVV10 single point (23 atoms, 225 k-points): 1.8 min on 16 vCPUs (Intel Xeon).", "Together these used 60 vCPU-minutes."]}}